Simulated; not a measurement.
{"property": "formation energy and charge levels of a defect in a 2D semiconductor or insulator", "host": "monolayer WSe₂ (2H) under 4% biaxial tension", "formula": "WSe2", "defect": "an interstitial of H inside the layer", "symbol": "H_i", "series": ["Interstitials in monolayer WSe₂ under 4% biaxial tension, with what is put in changing", "H_i in monolayer WSe₂, with the biaxial strain changing"], "method": "Plane-wave PAW DFT in our DFT code, on a free-standing monolayer that repeats only in its plane, with no symmetry and no vibrations. r²SCAN+rVV10 made 83 rough relaxations in a cell of 48 sites at one k-point, from different sites, remade bonds, random moves and net spins, and from the lowest neutral shapes among 120 relaxations in a learned potential. The search had no starts from the learned potential PET-MAD. In 3,051 other cases its starts gave a neutral form over 0.1 eV (4% of a typical gap) below the other first starts' in 1.0%, and such a form of another defect in 2.4%. That test covered only neutral states. r²SCAN+rVV10 relaxed the lowest few at each charge in the main cell of 108 sites at Γ, and HSE06, which has no dispersion here, relaxed the lowest few of those, and each charge's shape at the next. r²SCAN+rVV10 also tried HSE06's lowest. rev-vdW-DF2 relaxed only r²SCAN+rVV10's lowest, or failing that HSE06's. Each of these three functionals has its own lattice, which is strained and held. Forces were brought under 0.025 eV/Å. The charges from −2 to +2 were tried. The screened hybrid is a single point on HSE06's structure. It is r²SCAN with a share of exact exchange that follows the sheet's calculated screening, from 6% at short range to 100% at long range. Spin–orbit coupling is only in the values that name it, which are single points with any moment along the normal. Each listed charge's lowest state in the main cell was tested by our DFT code's search for lower electronic states. A charged cell is corrected to a lone defect by our own form of the dielectric-slab correction (after Komsa and others, Phys. Rev. X 4, 031044), with r²SCAN+rVV10's static polarisabilities and the far atoms' potentials. VASP 6.6.1 repeated r²SCAN+rVV10's structures as single points.", "lab_check_and_known_error": "This kind missed its lab check for levels, sites and ionisation energies, and passed it for the type of doping. The levels were measured by tunnelling in Mo and W dichalcogenides on substrates, while these sheets are free, and are themselves uncertain by 0.1 to 0.35 eV. With spin–orbit shifts added, HSE06's one-electron levels missed 21 measured depths by 0.30 eV on average (14% of the gap, against a mark of 10%), mostly by being shallower, and ordered 87% of clearly different pairs rightly. Its charge transition levels missed 12 by 0.29 eV (15%), the screened hybrid's by 0.27 (14%), and both ordered only 55% rightly. HSE06 had the measured type of doping in 24 of 26 cases, and the site, shape or spin in 10 of 14, some of them measured on thicker crystals, and two hosts' ionisation energies missed by 3% on average. Before doubtful measurements were set aside those were 25 of 29, 10 of 15 and, for three hosts, 6%. No formation energy was checked against a measurement. In r²SCAN+rVV10, and mostly in Mo and W dichalcogenides, a cell about twice as large moved formation energies and levels by 0.02 eV on average (under 1% of the mean energy or gap), though a shallow carrier's can move by 0.2. In that functional VASP repeated 49 formation energies to 0.02 eV on average (0.7% of their mean size), and 99 levels to under 0.01 eV (0.3% of the gap). In 59 cases from across this kind, a search with three times the starts found an HSE06 state that was over 0.1 eV lower (4% of a typical gap) at 10 of 195 charges, by up to 0.85 eV, though at none in a Mo or W dichalcogenide.", "definitions": "A defect counts as named while its guests stay near their sites and no other atom leaves its own by most of a bond. Other defects of the same atoms, such as swaps, weren't searched in full. Charge transition levels are thermodynamic, between the lowest shapes and spins found at each charge, and include the weakly screened energy of charging a sheet in vacuum. Of the band gaps, only the screened hybrid's and G₀W₀'s have that energy too, so a level just beyond another method's edge (a negative depth) can be inside a free sheet's gap. The screened hybrid's depths can be a few tenths of an eV too large, as its gap is mostly wider than G₀W₀'s and lacks spin–orbit coupling. A substrate or a dielectric would narrow the gap, and make donors and acceptors shallower. A carrier spreads over the cell if its mean weight on the outer half of the atoms is over 60% of that on all. A charge that is only such a carrier isn't counted, and a method that doesn't hold a charge has no value for its levels. A defect that is positive at mid-gap acts as a donor, and one that is negative as an acceptor, while a neutral one may still be a deep trap. There two charges are given where a level lies within 0.1 eV, and a neutral defect's spread carrier counts as given up. The screening length is 2π times the in-plane polarisability. One-electron levels are Kohn–Sham eigenvalues above that method's valence band, aligned by the far atoms with no charge correction. They're among the ten bands on either side of the last filled one, less those that spread over the cell. Without spin or spin–orbit coupling each holds two electrons. HSE06's solid reservoirs have r²SCAN+rVV10's cells, which are scaled to its own minimum unless they hold layers, chains or molecules. In a limit that is rich in one of the host's elements, the monolayer sets the other's, and no further compound is considered. A method in which the monolayer is unstable against its elements has no such limits. Heights count from the bent sheet, and nearest atoms are in Å from the defect's middle, with z along the normal. Moments are Hirshfeld's. A small v is a vacancy.", "notes": ["H_i(0) is counted, in r²SCAN+rVV10 and the runs that start from it, with another shape. There: One H lies in the sheet's middle plane, in a hollow, with 3 W at 1.98 Å.", "At the charge +2, r²SCAN+rVV10 didn't hold a further hole at the defect.", "At the charge -1, r²SCAN+rVV10 didn't hold a further electron at the defect.", "At the charge -2, r²SCAN+rVV10 didn't hold a further electron at the defect."], "host_values": {"lattice_constants_Å": {"HSE06": [3.419], "r²SCAN+rVV10": [3.431], "rev-vdW-DF2": [3.437]}, "bonds_in_HSE06_Å": {"W–Se": [2.55]}, "band_gap_eV": {"HSE06": 1.49, "screened hybrid": 1.95, "r²SCAN+rVV10": 1.12, "rev-vdW-DF2": 1.09, "r²SCAN+rVV10 with spin–orbit coupling": 0.96}, "valence_band_from_the_vacuum_eV": {"HSE06": -5.59, "screened hybrid": -5.85, "r²SCAN+rVV10": -5.4, "rev-vdW-DF2": -5.42, "r²SCAN+rVV10 with spin–orbit coupling": -5.26}, "static_screening_length_in_r²SCAN+rVV10_Å": 47.7, "formation_energy_eV_per_formula_unit": {"HSE06": -1.8, "r²SCAN+rVV10": -1.48, "rev-vdW-DF2": -1.35}}, "formation_energy_when_neutral_eV": {"caution": "Some of these results are doubtful; see the notes after them.", "from H₂ gas": {"HSE06": 1.13, "r²SCAN+rVV10": 1.04, "rev-vdW-DF2": 1.02, "r²SCAN+rVV10 in VASP": 1.04}, "notes_on_the_results": {"caution": ["The defect overlaps its images, so this value depends on the cell's size. In r²SCAN+rVV10 it moves by +0.25 eV from Γ to the zone's boundary. In r²SCAN+rVV10, rev-vdW-DF2 and r²SCAN+rVV10 in VASP a carrier spreads over the cell, unlike in HSE06. At the charge 0, r²SCAN+rVV10 has another shape or spin than HSE06, and rev-vdW-DF2 starts from that."]}}, "energy_released_as_the_free_neutral_atom_joins_the_sheet_eV": {"HSE06": 1.13, "r²SCAN+rVV10": 1.3, "rev-vdW-DF2": 1.41}, "charge_with_the_Fermi_level_at_mid_gap": {"HSE06": "+1", "screened hybrid": "+1", "r²SCAN+rVV10": "+1", "rev-vdW-DF2": "+1"}, "charges_stable_within_the_gap": {"HSE06": [1, 0], "screened hybrid": [1, 0]}, "charge_transition_levels": [{"transition": "(+1/0)", "caution": "Some of these results are doubtful; see the notes after them.", "from_the_vacuum_eV": {"HSE06": -4.63, "screened hybrid": -4.62, "r²SCAN+rVV10": -4.7, "rev-vdW-DF2": -4.72, "r²SCAN+rVV10 with spin–orbit coupling": -4.7, "r²SCAN+rVV10 in VASP": -4.71}, "above_the_valence_band_eV": {"HSE06": 0.96, "screened hybrid": 1.23, "r²SCAN+rVV10": 0.7, "rev-vdW-DF2": 0.7, "r²SCAN+rVV10 with spin–orbit coupling": 0.56}, "below_the_conduction_band_eV": {"HSE06": 0.52, "screened hybrid": 0.73, "r²SCAN+rVV10": 0.41, "rev-vdW-DF2": 0.39, "r²SCAN+rVV10 with spin–orbit coupling": 0.4}, "notes_on_the_results": {"caution": ["The defect overlaps its images, so this value depends on the cell's size. In r²SCAN+rVV10 it moves by +0.24 eV from Γ to the zone's boundary. In r²SCAN+rVV10, rev-vdW-DF2, r²SCAN+rVV10 with spin–orbit coupling and r²SCAN+rVV10 in VASP a carrier spreads over the cell, unlike in HSE06. At the charge 0, r²SCAN+rVV10 has another shape or spin than HSE06, and rev-vdW-DF2 starts from that."]}}], "agreement_of_the_methods": "HSE06, r²SCAN+rVV10 and rev-vdW-DF2 agree on the sign of the formation energy from the elements, and span 0.11 eV, or 10% of the largest. HSE06, screened hybrid, r²SCAN+rVV10 and rev-vdW-DF2 agree on its charge at mid-gap. From the vacuum, the 4 functionals' (+1/0) levels span 0.10 eV, or 7% of HSE06's gap.", "states": [{"charge": 1, "method": "HSE06", "net_spin_μB": 0, "structure": "One H lies in the sheet's middle plane, in a hollow, with 3 W at 1.97 Å.", "Bader_charges_e": ["H -0.38"], "one_electron_levels_in_the_gap_eV": {"HSE06": [], "r²SCAN+rVV10 with spin–orbit coupling": []}, "charge_correction_eV": 0.69, "nearest_atoms": ["H 0.00 0.00 -0.01", "W 1.71 -0.99 0.00", "W 0.00 1.97 0.00", "W -1.71 -0.99 -0.01", "Se 1.74 1.01 -1.64", "Se 1.74 1.01 1.63", "Se 0.00 -2.01 1.63", "Se 0.00 -2.02 -1.64", "Se -1.75 1.01 -1.64", "Se -1.75 1.01 1.63"]}, {"charge": 0, "method": "HSE06", "net_spin_μB": 1, "structure": "One H lies in the sheet's middle plane, bridging two atoms, with 2 W at 1.87 Å.", "largest_moments_μB": ["W 0.77", "W 0.06", "W 0.06"], "Bader_charges_e": ["H -0.33"], "one_electron_levels_in_the_gap_eV": {"HSE06": ["0.56: up, filled, 68% on W, 25% on Se, 7% on H"], "r²SCAN+rVV10 with spin–orbit coupling": []}, "nearest_atoms": ["H 0.00 0.00 0.00", "W 1.56 -1.02 0.00", "W -0.11 1.86 0.00", "W -2.12 -1.22 0.00", "Se 1.62 0.93 -1.66", "Se 1.62 0.93 1.66", "Se -0.24 -2.06 1.59", "Se -0.24 -2.06 -1.59", "Se -1.91 0.83 -1.59", "Se -1.91 0.83 1.59", "W 3.28 1.89 0.00"], "next_states_found": [{"higher_by_eV": {"HSE06": 0.05}, "net_spin_μB": 1, "structure": "One H lies in the sheet's middle plane, in a hollow, with 3 W at 1.97 Å."}]}], "lowest_neutral_shapes_of_the_search": [{"method": "r²SCAN+rVV10, roughly, in the small cell", "above_the_lowest_eV": 0.0, "net_spin_μB": 1, "structure": "One H lies in the sheet's middle plane, bridging two atoms, with 2 W at 1.86 and 1.88 Å."}, {"method": "r²SCAN+rVV10, roughly, in the small cell", "above_the_lowest_eV": 0.92, "net_spin_μB": 1, "structure": "One H lies 1.45 Å from the sheet's middle plane, bridging two atoms, with 1 Se at 1.69 Å and 1 W at 1.82 Å. Of the host's atoms, these have drawn apart: Se–W from 2.56 to 3.26 Å."}, {"method": "r²SCAN+rVV10, roughly, in the small cell", "above_the_lowest_eV": 2.22, "net_spin_μB": 1, "structure": "One W lies in the sheet's middle plane, in a hollow, with 6 Se at 2.54 (×4) and 2.75 (×2) Å and 4 W at 2.59 (×2), 3.84 and 3.87 Å. One H lies in the sheet's middle plane, bridging two atoms, with 2 W at 1.88 Å. A site of W is empty, and around it Se–Se is 3.28 (×3), 3.62 (×2), 3.67 (×2) and 3.76 (×2) Å, against 3.24 and 3.43 Å in the perfect sheet."}], "run_times": ["r²SCAN+rVV10 single point in our DFT code (48 atoms): 34 s on 4 vCPUs (Intel Xeon).", "r²SCAN+rVV10 rough relaxations of the search, up to eight in turn, in our DFT code, 19 runs (49 atoms): 39 to 2,894 s each on 4 vCPUs (AMD EPYC 9755).", "relaxations with a learned potential, and not DFT (49 atoms): 3 s on one shared H100.", "r²SCAN+rVV10 single point in our DFT code, 4 runs (108 to 109 atoms): 101 to 361 s each on 16 vCPUs (AMD EPYC 9755, Intel Xeon).", "r²SCAN+rVV10 relaxation in our DFT code, 10 runs (109 atoms): 137 to 1,374 s each on 16 vCPUs (AMD EPYC 9755, Intel Xeon 6975P-C).", "HSE06 single point in our DFT code (108 atoms): 774 s on 16 vCPUs (Intel Xeon).", "HSE06 relaxation in our DFT code, 4 runs (109 atoms): 15 to 31 s each on one H100.", "HSE06 search for a lower electronic state in our DFT code, 3 runs (109 atoms): 66 to 162 s each on one H100.", "r²SCAN+rVV10 search for a lower electronic state in our DFT code, 2 runs (109 atoms): 899 to 2,158 s each on 16 vCPUs (AMD EPYC 9755).", "screened hybrid single point in our DFT code (108 atoms): 39 s on one H100.", "screened hybrid single point with a search for a lower electronic state in our DFT code, 2 runs (109 atoms): 62 to 158 s each on one H100.", "rev-vdW-DF2 single point in our DFT code (108 atoms): 129 s on 16 vCPUs (Intel Xeon).", "rev-vdW-DF2 relaxation with a search for a lower electronic state in our DFT code, 2 runs (109 atoms): 125 to 599 s each on 16 vCPUs (AMD EPYC 9755).", "r²SCAN+rVV10 spin–orbit single point in our DFT code (108 atoms): 14 s on one H100.", "r²SCAN+rVV10 spin–orbit single point with a search for a lower electronic state in our DFT code, 2 runs (109 atoms): 25 to 280 s each on one H100."]}